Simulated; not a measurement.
{"formula": "Ba2MnIrO6", "space_group": "Fm-3m", "property": "band gap", "method": {"name": "HSE06, without phonons or spin–orbit coupling", "program": "dft", "known_error": "In our tests on 44 magnetic insulators of 3d metals, HSE06 missed the measured gap, mostly an edge of absorption, by 0.7 eV on average, and was usually too wide."}, "notes": ["Those differ slightly, which adds to the error of any difference between the runs, and can by itself fail a check.", "The least direct gap is taken within one spin.", "HSE06 with spin–orbit coupling isn't set up here for magnets.", "Spin–orbit coupling, which is left out, may change this gap.", "An atomic sphere holds only a third to three quarters of a 4d or 5d ion's spin.", "The remaining notes are on the crystal's structure and ground state.", "The magnetic orders were compared without spin–orbit coupling, which is strong on Ir, and can change which is lowest.", "r²SCAN+U can choose the wrong magnetic order, or give one to a crystal that really has none."], "caution": "Some of these results are doubtful; see the notes after them.", "values": {"band_gap_eV": 0.82, "gap_type": "indirect", "valence_top_at": "L", "conduction_bottom_at": "X", "least_direct_gap_eV": 0.91, "least_direct_gap_at": "L", "band_gap_with_spin_orbit_eV": null, "sizes_of_the_largest_moments_within_atomic_spheres_μB": {"Mn": 4.16, "Ir": 1.16, "O": 0.15}}, "structure": {"cell": {"a": 8.161}, "sites": [["Ba", "8c", 0.25, 0.25, 0.25], ["Mn", "4a", 0, 0, 0], ["Ir", "4b", 0.5, 0.5, 0.5], ["O", "24e", 0.2622, 0, 0]], "relaxed_in": "r²SCAN+U (U = 1.7 eV on Mn)", "starting_structure": "a calculated one from the Alexandria database"}, "ground_state": {"method": "r²SCAN+U", "program": "dft", "energy_above_hull_meV_per_atom": 21, "band_gap_eV": 0.14, "band_gap_with_spin_orbit_eV": 0.0, "magnetic_order": "ferrimagnetic"}, "notes_on_the_results": {"notes": ["Both edges belong to the majority spin.", "HSE06 can hold up moments and open a false gap in a compound of a 4d or 5d metal that is really a metal, as many ruthenates and molybdates are."]}, "run_times": {"this_property": ["HSE06 single point (10 atoms, 4×4×4 k-mesh, spin-polarised): 16 s on 16 vCPUs (AMD EPYC).", "PBEsol+U single point, 6 runs (10 atoms, 16 k-points, spin-polarised): 6 to 7 s each on 4 vCPUs (AMD EPYC), summing to 40 s.", "PBEsol+U search for the lowest filling of the orbitals (10 atoms, 16 k-points, spin-polarised, light settings): 5 s on 4 vCPUs (AMD EPYC).", "HSE06 single point (10 atoms, 4×4×4 k-mesh, spin-polarised): 25 s on 16 vCPUs (AMD EPYC).", "HSE06 single point with band energies (10 atoms, 4×4×4 k-mesh, bands at 3 k-points, spin-polarised): 20 s on 16 vCPUs (AMD EPYC).", "Together these used 19 vCPU-minutes."]}}